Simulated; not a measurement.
{"material": "amorphous Ta₄₂Hf₃₀Sr₁₅Zr₁₃ oxide", "nominal_atomic_percent": {"Hf": 9.8, "O": 67.32, "Sr": 4.9, "Ta": 13.73, "Zr": 4.25}, "how_its_cells_were_made": "The learned potential PET-MAD-S 1.6 cooled 6 melts of about 102 atoms (starting temperature 4400 to 4500 K) at 96 to 99 K/ps, with its pressure corrected to DFT's, to 45% of their starting temperature, and then to 300 K in a few ps. VASP, in r²SCAN+rVV10 without spin, then relaxed each glass's atoms and volume at 0 K. Springs kept the hot anions from pairing. So fast a quench leaves more disorder than a real glass has, and the composition may really crystallise or unmix.", "cell": "Number 1 of 6. One cell's values scatter about the glass's.", "atoms_in_the_cell": {"Hf": 10, "O": 68, "Sr": 5, "Ta": 14, "Zr": 4}, "structure": {"method": "A learned potential's quench, last relaxed in r²SCAN+rVV10 by our DFT code.", "cubic_cell_side_angstrom": 11.146, "positions_angstrom": {"Hf": [[2.04, 6.46, 7.16], [7.81, 0.29, 7.66], [10.53, 4.75, 5.15], [3.32, 10.27, 0.27], [0.73, 7.6, 10.09], [7.65, 1.13, 10.81], [0.04, 10.49, 0.13], [10.0, 5.6, 8.27], [1.24, 10.24, 8.22], [5.22, 1.16, 5.62]], "O": [[1.78, 10.69, 10.14], [6.15, 4.17, 8.04], [6.43, 1.53, 4.01], [10.82, 4.01, 1.63], [3.6, 4.19, 3.48], [8.14, 9.46, 7.54], [8.39, 10.98, 4.08], [1.17, 3.23, 9.94], [0.64, 10.81, 6.38], [1.67, 10.2, 1.49], [5.41, 6.58, 0.0], [10.89, 3.24, 7.53], [0.09, 6.12, 6.47], [8.76, 1.36, 9.06], [1.2, 6.83, 2.64], [0.07, 8.43, 0.79], [6.19, 2.58, 10.69], [5.35, 2.44, 1.87], [9.04, 2.46, 0.31], [3.9, 3.46, 9.47], [7.21, 1.89, 6.39], [3.08, 7.45, 5.85], [5.88, 10.96, 7.02], [1.69, 2.08, 5.69], [3.53, 1.03, 1.23], [5.05, 7.55, 3.62], [9.38, 0.7, 6.27], [1.03, 5.9, 0.26], [4.85, 10.54, 4.51], [1.19, 4.39, 4.52], [4.59, 9.55, 9.86], [10.69, 9.03, 3.51], [10.83, 9.49, 9.51], [8.22, 7.87, 5.37], [3.39, 4.04, 0.66], [6.51, 5.98, 5.92], [9.13, 6.27, 1.08], [10.39, 0.08, 2.06], [3.21, 10.39, 7.69], [10.15, 2.65, 5.06], [3.85, 1.7, 4.12], [2.9, 8.08, 10.97], [8.96, 2.07, 2.86], [8.95, 10.65, 0.12], [6.96, 0.33, 1.54], [2.55, 9.03, 3.8], [7.59, 3.69, 4.55], [10.07, 6.99, 9.71], [4.66, 9.88, 1.69], [9.36, 4.26, 9.53], [2.93, 4.58, 7.02], [5.23, 3.42, 5.74], [1.5, 8.2, 8.19], [4.29, 1.7, 7.45], [5.53, 8.52, 6.21], [8.95, 4.65, 6.59], [1.09, 2.15, 2.76], [0.94, 5.77, 8.87], [6.19, 5.03, 2.38], [0.09, 1.39, 0.09], [3.47, 6.26, 8.91], [6.04, 7.78, 8.71], [6.64, 0.02, 9.39], [0.26, 0.99, 8.41], [9.98, 5.76, 3.58], [4.09, 0.92, 10.04], [8.08, 8.82, 2.02], [8.27, 6.68, 8.0]], "Sr": [[8.32, 8.5, 10.07], [3.79, 6.22, 1.99], [7.46, 4.74, 0.04], [9.93, 9.44, 5.64], [7.59, 6.82, 3.29]], "Ta": [[7.1, 4.33, 6.35], [10.53, 2.1, 1.73], [1.09, 8.73, 2.65], [8.41, 1.72, 4.68], [4.23, 8.61, 4.81], [4.36, 2.48, 0.17], [8.53, 10.53, 2.17], [2.24, 2.91, 4.02], [4.56, 7.52, 9.84], [7.18, 7.8, 6.88], [4.71, 11.02, 8.59], [4.36, 3.59, 7.64], [10.79, 5.88, 1.75], [0.07, 1.59, 6.56]], "Zr": [[2.24, 4.72, 10.14], [5.02, 0.41, 2.62], [10.46, 2.55, 9.56], [5.57, 3.6, 3.49]]}}, "density": {"method": "The volume that VASP's r²SCAN+rVV10 gave after the learned potential's quench.", "known_error": "It was 4% from the measured density (root mean square) in 45 oxide glasses and dense films.", "g_per_cm3": 7.45}, "thermal_conductivity": {"method": "Calculated by the harmonic theory of Allen and Feldman, in r²SCAN+rVV10 without spin, by our plane-wave PAW DFT code. That relaxed the cell's atoms again at its volume, to 0.003 eV/Å, and found its force constants by perturbation theory, at 500 eV and Γ. They were interpolated to 4×4×4 wavevectors, with the long-ranged forces of the Born charges. A mode's diffusivity sums its couplings to the others by the heat flux, and we gave that sum's delta function a Gaussian's standard deviation of 1.1 meV, which is four spacings of the lower half of the modes. The modes have Bose–Einstein statistics, and the structure is frozen at every temperature. Anharmonicity, the long free paths of sound waves, any electrons' heat and a film's interfaces are left out.", "known_error": "It usually reads low, and it failed its check on films. For about 55 bulk oxide glasses at room temperature, it gave a median 0.8 of the measured value, and 0.65 to 1.1 for eight in ten. About a quarter of those were measured as diffusivities, which we multiplied by our own heat capacities. For 19 oxide and nitride films the median was 0.8 too, but that range was 0.5 to 1.6, and it predicted the changes between one laboratory's films no better than assuming none. In–Zn and In–Ga–Zn oxides read 0.45 to 0.75, and no oxide of Hf or Zr could be checked. Other temperatures are nearly unchecked, and the cold values can be much lower still, as Si₃N₄'s was at 100 K.", "at_300_k_w_per_m_k": 0.692, "along_x_y_and_z_at_300_k_w_per_m_k": [0.71, 0.637, 0.731], "by_temperature_w_per_m_k": {"100 K": 0.364, "150 K": 0.486, "200 K": 0.577, "250 K": 0.643, "300 K": 0.692, "400 K": 0.755, "500 K": 0.791, "600 K": 0.813}}, "dielectric_response": {"method": "Perturbation theory in r²SCAN+rVV10 by our DFT code, on a shifted 2×2×2 mesh, with the ions' part from the harmonic modes at Γ. One soft mode can dominate that part in a cell.", "known_error": "These weren't themselves checked against measurements. In 356 oxide cells both constants were a median 2% above those of a method in VASP, whose static constant erred by about 25% against measured oxides. That one was 1.6 to 1.8 times too high for five of nine films with much La or Zr, and only 0.4 to 0.6 of the four highest measured constants, those of Nb₂O₅, SrTa₂O₆, LaLuO₃ and a bismuth borate.", "electronic_dielectric_constant": 4.09, "static_dielectric_constant": 17.9, "mean_born_charges_e": {"Hf": 4.93, "O": -2.4, "Sr": 2.75, "Ta": 5.73, "Zr": 4.96}}, "run_times": ["r²SCAN+rVV10 relaxation, perturbation theory with a field and Allen–Feldman sums in our DFT code (101 atoms): 654 s on 16 vCPUs (AMD EPYC)."]}